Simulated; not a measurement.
{"formula": "Ca5V3O12(O2)", "space_group": "P6_3/m", "property": "Bader charges", "method": {"name": "r²SCAN, with Bader's analysis of the density", "program": "our DFT code", "known_error": "In our tests on over 100 crystals, our DFT code's and VASP's mean charges of an element differed by 0.01 e in the median, and by about 0.3 e at most, in perchlorates, where our DFT code's match a calculation with all the electrons."}, "notes": ["Sites are numbered by element in the order of the structure's list, and are given only where an element's atoms differ by 0.05 e or more.", "A Bader charge is not an oxidation state: in a salt it's usually smaller, and in an alloy it also counts how the atoms share the space.", "Our own script averages the atoms' charges, and gives any maximum of the density on a bond between two like atoms of a non-metal or metalloid to those atoms.", "Electrons between the atoms, as in an electride, count as an atom's unless the density has a maximum there.", "The remaining notes are on the crystal's structure and ground state.", "r²SCAN can give a metal moments that are too large, or that the real one lacks, and can choose the wrong order."], "caution": "The crystal's structure or ground state is in some doubt; see the notes after the results.", "structure": {"cell": {"a": 9.866, "c": 6.912}, "sites": [["Ca", "4f", "1/3", "2/3", 0.0026], ["Ca", "6h", 0.2527, 0.0149, 0.25], ["V", "6h", 0.4058, 0.3754, 0.25], ["O", "4e", 0, 0, 0.095], ["O", "6h", 0.1651, 0.6635, 0.25], ["O", "6h", 0.5287, 0.1366, 0.25], ["O", "12i", 0.0883, 0.3421, 0.5548]], "relaxed_in": "r²SCAN", "starting_structure": "a guess, made by putting other elements into another crystal's structure, and relaxing or resizing it with learned potentials"}, "values": {"mean_charges_e": {"Ca": 1.65, "V": 2.23, "O": -1.07}, "charges_of_unlike_sites_e": {"O1": -0.43, "O2": -1.16, "O3": -1.22, "O4": -1.16}, "mean_basin_volumes_Å3": {"Ca": 12.1, "V": 7.4, "O": 14.9}}, "ground_state": {"method": "r²SCAN", "program": "our DFT code", "energy_above_hull_meV_per_atom": 0, "magnetic_order": "ferromagnetic", "kind_of_order_is_decided_in_this_method": false}, "notes_on_the_results": {"notes": ["The remaining notes are on the crystal's structure and ground state.", "The magnetic order is undecided, since the lowest states are too close to rank with confidence.", "The crystal's O₂ or O₃ groups have unpaired electrons, which r²SCAN spreads into a band. The superoxides of K, Rb and Cs are really insulators (Kováčik et al., 2012, arXiv:1206.1423), and this crystal may well be one too."]}, "run_times": {"this_property": ["Our DFT code, r²SCAN single point with Bader charges (44 atoms, 288 k-points, spin-polarised): 2.2 min on 16 vCPUs (AMD EPYC)."]}}